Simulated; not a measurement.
{"formula": "NbPd5", "space_group": "R32", "property": "Bader charges", "method": {"name": "r²SCAN, with Bader's analysis of the density", "program": "our DFT code", "known_error": "In our tests on over 100 crystals, our DFT code's and VASP's mean charges of an element differed by 0.01 e in the median, and by about 0.3 e at most, in perchlorates, where our DFT code's match a calculation with all the electrons."}, "notes": ["Sites are numbered by element in the order of the structure's list, and are given only where an element's atoms differ by 0.05 e or more.", "A Bader charge is not an oxidation state: in a salt it's usually smaller, and in an alloy it also counts how the atoms share the space.", "Our own script averages the atoms' charges, and gives any maximum of the density on a bond between two like atoms of a non-metal or metalloid to those atoms.", "Electrons between the atoms, as in an electride, count as an atom's unless the density has a maximum there."], "values": {"mean_charges_e": {"Nb": 1.5, "Pd": -0.3}, "charges_of_unlike_sites_e": {"Pd1": -0.38, "Pd2": -0.25}, "mean_basin_volumes_Å3": {"Nb": 12.9, "Pd": 15.6}}, "structure": {"cell": {"a": 4.831, "c": 13.498}, "sites": [["Nb", "3a", 0, 0, 0], ["Pd", "6c", 0, 0, 0.3324], ["Pd", "9e", 0.6693, 0, 0.5]], "relaxed_in": "r²SCAN", "starting_structure": "a calculated one from the Open Quantum Materials Database"}, "ground_state": {"method": "r²SCAN", "program": "our DFT code", "energy_above_hull_meV_per_atom": 59, "magnetic_order": "none"}, "notes_on_the_results": {"notes": ["The remaining notes are on the crystal's structure and ground state.", "The crystal lies 59 meV per atom above another structure of this formula, one from Alexandria in space group Cmmm."]}, "run_times": {"this_property": ["Our DFT code, r²SCAN single point with Bader charges (6 atoms, 1,024 k-points): 34 s on 4 vCPUs (Intel Xeon)."]}}